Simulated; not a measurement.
{"property": "core-level binding energies and their shifts (XPS)", "surface": "bare Co(0001)", "species": "InMe3 (trimethylindium), after a reaction on the surface. It is split into CH3In (bonded to the surface's Co) and 2 × CH3 (bonded to the surface's Co). Within the adsorbate 2 In–C bonds opened.", "structure_from": "r²SCAN+rVV10 in our DFT code relaxed it, after a search with a learned potential. That search was for the whole adsorbate and met this product on the way, so other products may lie lower, and the barrier to it wasn't calculated. In that functional it lies at -3.35 eV from the clean slab and the free adsorbate.", "series": ["Core levels of the products of the adsorption of the compounds MMe3 on bare Co(0001), changing the central atom M", "Core levels of the products of the adsorption of InMe3 on the close-packed faces of bare metals, changing the metal", "Core levels of the products of the adsorption of InMe3 on the metals, nitrides and oxides that meet in selective deposition, changing the surface"], "slab": "The slab was cut from the bulk crystal, with 4 atomic layers. The lowest 2 are held at the bulk's places. Here its cell has 64 Co, In, 3 C and 9 H in all, on 0.84 nm², which makes 1.19 of the added species per nm².", "definition": "A binding energy is the energy that takes one electron out of that atom's core shell, with the other electrons relaxed and the nuclei held, as in the main line of an X-ray photoelectron spectrum (XPS). It counts from the Fermi level. For a shift from a gas, the clean face's work function is added. A shift is this line less the other, so that a positive one is a higher binding energy. Its initial-state part is the change in the depth of the shell's Kohn–Sham level without a hole, and its final-state part is the rest, which is negative where the hole is better screened. Satellites, multiplets and vibrations are left out.", "method": "Plane-wave PAW DFT in VASP 6.6.1, in r²SCAN, RPBE and PBEsol, all on that one structure, with a cutoff of 450 eV, real-space projectors, Gaussian smearing of 0.15 eV, a shifted 3×3 mesh, and the Coulomb kernel cut off across the vacuum. The PAW files are Co, In_d, C and H. Each energy is the difference of two self-consistent total energies, with and without the hole (ΔSCF). The hole is spherical and has no spin, and the rest of the core is frozen. The runs are spin-polarised, with a free moment. The electron goes to the Fermi level. Our own classical correction, for a charge and its mirror image with the calculated dipole, takes out the repulsion of the hole's periodic images. Charges are Bader's, from critic2, and count the hole's own. They're only a rough guide to a shift, since a hole makes its atom's basin swell, and the border between two atoms of one element moves easily. So a species' gain of Bader electrons overstates what the hole draws from the slab, most of all where its atom is bonded to the surface. A bond here is a distance within about 0.4 Å of the sum of two covalent radii.", "scale": "The calculation gives only differences, so each functional is made to match one measured line of each element, which no shift depends on: In 3d5/2 at 443.9 eV from the Fermi level in indium (as given by the X-Ray Data Booklet); C 1s at 290.84 eV in CH4 gas (as given by Wang and Chong, 2025); Co 2p3/2 at 778.06 eV from the Fermi level in CoTe₂ (as given by Shelke et al., 2025).", "known_errors": "Our lab check was on faces of metals, clean and with atoms or small molecules. r²SCAN missed 19 measured shifts of the substrate's own top atoms by 0.07 eV on average, or 20% of their mean size (RPBE by 0.06 eV and PBEsol by 0.06 eV), and by 0.1 at most, and had the right sign in 15 of the 15 of 0.2 eV or more. It missed 34 binding energies by 0.20 eV on average, or 0.05% (RPBE by 0.26 eV and PBEsol by 0.27 eV), and by 0.7 at most. In a change of those from one species or surface to another it missed by 0.29 eV, or 23% of the changes' mean size. That met our own marks. It had no case like this one, with such a species on this sort of substrate, so these values' errors may be larger. The scale of In and Co is set in a metallic crystal, and carries over to other materials less well. On such scales r²SCAN's binding energies of gases were off from measurements by -0.1 to +0.1 eV for Sn, -1.2 to -0.3 eV for Ti, -1.1 to -0.3 eV for Cr, +0.3 to +0.4 eV for Fe and +0.2 to +0.9 eV for Co (at most 0.3%), and no other element was tested. A distance between such a line and another element's has that error too, and shifts between like compounds should be surer. On the molecules by which we chose the PAW files, r²SCAN's shifts differed on average from those of all-electron PySCF, whose whole core relaxes, by 0.04 eV for In (2%; 3 molecules; 0.08 eV in the final-state part alone), 0.05 eV for C (1%; 10 molecules; 0.03 eV in the final-state part alone) and 0.04 eV for Co (5%; 2 molecules; 0.17 eV in the final-state part alone). In tests on Al, Cu or Ru, a line moved by 0.02 eV on average and 0.07 at most with the holes twice as far apart, at the same coverage (6 holes, in PBEsol); by 0.01 eV on average and 0.02 at most with a finer k-mesh (6 holes, in PBEsol); by 0.04 eV on average and 0.14 at most with a cutoff of 600 eV and exact projectors (6 holes, in r²SCAN). At the top of a tall species the holes' distance moved one by 0.11 eV. No thicker slab of a metal was tested. No shift of a surface species from a free molecule was checked against measurements, and such a one also has the error of the face's vacuum level. The lines are for this coverage, and include the field of the species in the other cells. In three PBEsol tests outside metals, a quarter of the coverage moved a line by 0.14 to 0.37 eV, or 14 to 27% of the species' change to the vacuum level. A line also depends on its structure: bonds 0.02 Å shorter moved one molecule's Hf 4f by 0.22 eV.", "substrate": {"about": "Its own lines are of a hole in a supercell of 36 atoms of the bulk crystal, at the slab's calculated lattice. The scales' crystals have lattices of their own, so even a pure metal's line can differ a little from the one that sets its scale.", "binding_energy_eV": {"Co 2p3/2": {"r²SCAN": 778.42, "RPBE": 778.29, "PBEsol": 778.35}}, "clean_face's_work_function_eV": {"r²SCAN": 5.01, "RPBE": 4.78, "PBEsol": 5.1}, "work_function_with_the_species_in_r²SCAN_eV": 3.84}, "lines": [{"line": "In 3d5/2", "atom": "In1", "which_is": "In in CH3In, bonded to C, and to 3 Co of the surface", "atoms_like_it_with_itself": 1, "bond_lengths_ang": {"C": [2.15], "surface Co": [2.52, 2.58, 2.73]}, "height_over_the_clean_face's_outermost_heavy_atom_ang": 2.2, "binding_energy_eV": {"r²SCAN": 443.98, "RPBE": 443.98, "PBEsol": 443.97}, "shifts": [{"from": "free InMe3's In bonded to 3 C", "eV": {"r²SCAN": -1.5, "RPBE": -1.63, "PBEsol": -1.43}, "initial-state_part_in_r²SCAN_eV": 1.72, "final-state_part_in_r²SCAN_eV": -3.22}], "in_r²SCAN": {"bader_charge_without_and_with_the_hole_e": [0.64, 0.53], "species'_gain_of_bader_electrons_with_the_hole": 1.1, "correction_for_the_hole's_images_already_included_eV": 0.0}}, {"line": "C 1s", "atom": "C2", "which_is": "C in CH3, bonded to 3 H, and to 3 Co of the surface", "atoms_like_it_with_itself": 2, "bond_lengths_ang": {"H": [1.11, 1.11, 1.11], "surface Co": [2.16, 2.16, 2.16]}, "height_over_the_clean_face's_outermost_heavy_atom_ang": 1.7, "binding_energy_eV": {"r²SCAN": 283.87, "RPBE": 283.97, "PBEsol": 284.01}, "shifts": [{"from": "free InMe3's C bonded to 3 H and In", "eV": {"r²SCAN": -0.47, "RPBE": -0.58, "PBEsol": -0.36}, "initial-state_part_in_r²SCAN_eV": 2.29, "final-state_part_in_r²SCAN_eV": -2.76}], "in_r²SCAN": {"bader_charge_without_and_with_the_hole_e": [-0.51, -1.23], "species'_gain_of_bader_electrons_with_the_hole": 0.68, "correction_for_the_hole's_images_already_included_eV": -0.01}}, {"line": "C 1s", "atom": "C3", "which_is": "C in CH3In, bonded to 3 H and In", "atoms_like_it_with_itself": 1, "bond_lengths_ang": {"H": [1.09, 1.09, 1.09], "In": [2.15]}, "height_over_the_clean_face's_outermost_heavy_atom_ang": 4.3, "doubt": "With a hole in every cell the work function is under 2 eV, so the species probably draws too many electrons. In one such test, putting the holes twice as far apart cut those by 30%, and the line by 0.11 eV. The hole draws much of an electron from the slab, although it lies over 4 Å above the surface. That state may be weak in a spectrum, whose main line would then lie higher.", "binding_energy_eV": {"r²SCAN": 284.0, "RPBE": 284.01, "PBEsol": 284.01}, "shifts": [{"from": "free InMe3's C bonded to 3 H and In", "eV": {"r²SCAN": -0.33, "RPBE": -0.54, "PBEsol": -0.36}, "initial-state_part_in_r²SCAN_eV": 1.66, "final-state_part_in_r²SCAN_eV": -1.99}], "in_r²SCAN": {"bader_charge_without_and_with_the_hole_e": [-0.36, -1.19], "species'_gain_of_bader_electrons_with_the_hole": 0.93, "correction_for_the_hole's_images_already_included_eV": -0.15}}, {"line": "Co 2p3/2", "atom": "Co4", "which_is": "surface Co bonded to 9 Co, and to C of the species", "atoms_like_it_with_itself": 6, "bond_lengths_ang": {"Co": "2.43 to 2.48", "species C": [2.16]}, "height_over_the_clean_face's_outermost_heavy_atom_ang": 0.1, "doubt": "The atom has a moment, so its measured line is split by the hole's spin, and this is only about the mean of those parts.", "binding_energy_eV": {"r²SCAN": 778.38, "RPBE": 778.17, "PBEsol": 778.21}, "shifts": [{"from": "the substrate's own line", "eV": {"r²SCAN": -0.03, "RPBE": -0.12, "PBEsol": -0.14}, "initial-state_part_in_r²SCAN_eV": -0.07, "final-state_part_in_r²SCAN_eV": 0.04}], "in_r²SCAN": {"bader_charge_without_and_with_the_hole_e": [0.12, 0.0], "moment_without_and_with_the_hole_muB": [1.83, 0.48], "correction_for_the_hole's_images_already_included_eV": 0.0}}, {"line": "Co 2p3/2", "atom": "Co5", "which_is": "surface Co bonded to 9 Co, and to In of the species", "atoms_like_it_with_itself": 3, "bond_lengths_ang": {"Co": "2.40 to 2.49", "species In": [2.73]}, "height_over_the_clean_face's_outermost_heavy_atom_ang": 0.0, "doubt": "The atom has a moment, so its measured line is split by the hole's spin, and this is only about the mean of those parts.", "binding_energy_eV": {"r²SCAN": 778.33, "RPBE": 778.11, "PBEsol": 778.15}, "shifts": [{"from": "the substrate's own line", "eV": {"r²SCAN": -0.09, "RPBE": -0.18, "PBEsol": -0.2}, "initial-state_part_in_r²SCAN_eV": -0.12, "final-state_part_in_r²SCAN_eV": 0.03}], "in_r²SCAN": {"bader_charge_without_and_with_the_hole_e": [-0.08, -0.17], "moment_without_and_with_the_hole_muB": [1.81, 0.47], "correction_for_the_hole's_images_already_included_eV": 0.0}}], "agreement_of_the_functionals": {"shifts_whose_sign_they_agree_on": 3, "shifts_whose_sign_they_disagree_on": 0, "other_shifts_within_0.1_eV_of_zero_in_one_or_more": 2, "their_mean_span": "0.17 eV, or 35% of the shifts' mean size"}, "clean_face's_top_atoms'_binding_energies_in_r²SCAN_eV": ["Co bonded to 9 Co, 0.0 Å deep: 778.28", "Co bonded to 12 Co, 1.9 Å deep: 778.47"], "structure": {"about": "In Å, with z along the outward normal. The atoms with lines are numbered, and the rest of the species and the slab's nearest atoms follow.", "cell_ang": [[9.853, 0.0, 0.0], [-4.927, 8.533, 0.0], [0.0, 0.0, 21.0]], "atoms": ["In1 0.00 0.00 0.00", "C2 -3.44 3.65 -0.48", "C3 0.14 -0.07 2.15", "Co4 -2.19 2.93 -2.09", "Co5 1.47 0.82 -2.15", "C 4.03 -0.63 -0.47", "H 3.18 -1.16 0.00", "H 4.02 0.40 -0.05", "H 4.95 -1.12 -0.07", "H -2.57 3.14 -0.03", "H -4.34 3.14 -0.08", "H -3.45 4.67 -0.05", "H 1.05 0.45 2.47", "H -0.73 0.42 2.59", "H 0.17 -1.10 2.48", "Co 5.21 -1.34 -2.11", "Co -4.67 2.93 -2.11", "Co -3.43 5.08 -2.10", "Co 3.96 0.81 -2.10", "Co 2.72 -1.33 -2.08", "Co 0.27 1.52 -4.10", "Co 2.74 1.51 -4.07", "Co 1.51 -0.62 -4.08", "Co 0.28 2.92 -2.15", "Co -0.98 0.82 -2.18", "Co -3.43 3.65 -4.07", "Co -2.21 1.53 -4.09", "Co -0.97 3.64 -4.08", "Co -3.40 0.79 -2.19", "Co -0.93 5.05 -2.20", "Co 2.73 2.93 -2.18", "Co 0.28 -1.36 -2.17", "Co -0.98 -3.45 -2.18", "Co -2.17 -1.32 -2.14", "Co -0.97 -0.62 -4.10", "Co 1.49 3.65 -4.09", "Co 3.96 -0.62 -4.06", "Co -4.67 1.52 -4.07", "Co -2.20 5.79 -4.06"]}, "run_times": ["the ground state of a slab in VASP, in PBEsol and then RPBE and then r²SCAN (77 atoms): 5,216 s on 16 vCPUs (AMD EPYC).", "a core hole of a slab in VASP, in PBEsol and then RPBE and then r²SCAN, 5 runs (77 atoms): 4,151 to 6,437 s each on 16 vCPUs (AMD EPYC)."]}